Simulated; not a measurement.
{"material": "IrCuAl2", "space_group": "Cmme (67)", "method": "Plane-wave PAW DFT in our DFT code, on a perfect, fully ordered crystal, which may really be disordered, or stable only at another pressure or temperature. The main method, r²SCAN, relaxed it at 0 K within its space group, and searched its primitive cell for a lower electronic or magnetic state. Its Fermi surface is in r²SCAN, PBEsol, LAK (the meta-GGA of Lebeda, Aschebrock and Kümmel), HSE06 and r²SCAN with spin–orbit coupling, all from that structure and any moments, with no further search. Spin–orbit coupling is left out unless it's named. The interpolated bands were cut into sheets at a row of energies, for a thermal mean at 295 K, and Chambers's formula was summed over the electrons' semiclassical orbits on them, without magnetic breakdown. Except in any section on phonons, the scattering isn't calculated. Every state is assumed to have either the same mean free path λ or the same relaxation time, whose size then cancels from the weak-field Hall coefficient.", "definitions": "The Hall tensor R is that of E = (R B) × J, and is negative for electrons. Its mean is a third of its trace. The Hall density is 1/|eR|, from that mean, and counts the carriers only for a single round pocket. ρλ is the resistivity times an equal path, and its mean is that of the mean conductivity. The Hall mobility is the size of the mean R over the mean resistivity, so in an anisotropic metal it mixes directions. It's left out where the anisotropy is extreme, or puts it above the mobility for every choice of axes. The ballistic conductance is per area of the named plane. x lies along a, y in the plane of a and b, and z at right angles to both.", "tests": "Our tests, as shares of a Hall tensor's largest component (or of 0.5e-10 m³/C, if that is more), for assumed scattering: in the main method, finer meshes and sheets moved about 4,000 metals' tensors at 0 K by a median 0.3%, about one in 100 by over 10%, and the worst by 56%. Our own sum over the triangles stands in for the orbits where the usual sheets failed, where ρλ differs over tenfold between directions, or where the tensors at 0 and 295 K lie very far apart. In PBEsol, VASP with BoltzTraP2 repeated 131 cells of up to 8 atoms within a median 2.5% for equal paths and 5% for equal times, though a tenth were over about 20% off, and the worst 73%. The finer settings moved the mean transverse magnetoresistance at 100 T nm by a median 0.3% of itself and up to 20%, where it's over 0.001%. HSE06's k-mesh is twice as coarse as the others', and neither it nor the phonons' meshes were tested.", "lab_check": "Our Hall coefficients missed their lab check, which was fixed beforehand for equal paths. In 15 nonmagnetic compounds at room temperature, two of them silicides and none an aluminide, the main method's differed from the measured ones by a median 59%, with one sign wrong, and 5 of 14 elements' signs were wrong too. For equal times the compounds' differed by 57%, with no sign wrong. With the phonons' own scattering they differed by 39%, with no sign wrong, in the 14 that gave a value. Most of the measurements are of films or were read off figures, and three doubtful ones were left out. Other studies of three of our worst misses, which we looked for only afterwards, differ from those used by up to tenfold and lie nearer to ours, so these figures may overstate our errors up to twofold.", "doubts": ["Some of these results are doubtful; see the notes after them."], "with_the_phonons'_scattering": {"method": "The linearised Boltzmann equation was solved at 295 K, at each functional's own 0 K lattice and without spin–orbit coupling, with harmonic phonons and their couplings from density-functional perturbation theory. It leaves out thermal expansion, anharmonicity, defects and all other scattering. The mean free path is ρλ over the resistivity, averaged over three axes.", "no_result": {"r²SCAN": "It ran out of memory."}}, "Hall_coefficient_at_295_K_for_assumed_scattering_1e-10_m3_C": {"r²SCAN": {"equal_mean_free_paths": {"field along a": 14.8, "field along b": 16.6, "field along c": -21.5, "mean": 3.29}, "equal_relaxation_times": {"field along a": 68.4, "field along b": 30.3, "field along c": 27.5, "mean": 42.1}}, "PBEsol": {"equal_mean_free_paths": {"field along a": 13.1, "field along b": 22.4, "field along c": -18.4, "mean": 5.69}, "equal_relaxation_times": {"field along a": 60.1, "field along b": 31.0, "field along c": 26.1, "mean": 39.1}}, "LAK": {"equal_mean_free_paths": {"field along a": 17.7, "field along b": 10.9, "field along c": -25.2, "mean": 1.14}, "equal_relaxation_times": {"field along a": 77.7, "field along b": 33.1, "field along c": 31.1, "mean": 47.3}}, "HSE06": {"equal_mean_free_paths": {"field along a": 27.1, "field along b": 3.73, "field along c": -25.7, "mean": 1.71}, "equal_relaxation_times": {"field along a": 99.5, "field along b": 44.7, "field along c": 44.8, "mean": 63.0}}, "r²SCAN with spin–orbit coupling": {"equal_mean_free_paths": {"field along a": 13.5, "field along b": 16.8, "field along c": -23.2, "mean": 2.4}, "equal_relaxation_times": {"field along a": 65.8, "field along b": 30.9, "field along c": 26.0, "mean": 40.9}}}, "its_mean_for_equal_paths": {"sign": "All 5 methods with a value have it positive, though they share that assumption.", "range_across_methods_1e-10_m3_C": 4.55, "as_percent_of_their_mean_size": 160.0}, "from_that_mean": {"r²SCAN": {"sign": "as of holes", "Hall_density_1e22_per_cm3": 1.89, "Hall_density_per_atom": 0.252, "Hall_mobility_for_each_nm_of_path_cm2_V_s": 0.439}, "PBEsol": {"sign": "as of holes", "Hall_density_1e22_per_cm3": 1.1, "Hall_density_per_atom": 0.146, "Hall_mobility_for_each_nm_of_path_cm2_V_s": 0.828}, "r²SCAN with spin–orbit coupling": {"sign": "as of holes", "Hall_density_1e22_per_cm3": 2.6, "Hall_density_per_atom": 0.346, "Hall_mobility_for_each_nm_of_path_cm2_V_s": 0.323}}, "by_band_in_r²SCAN_for_equal_paths": {"about": "The bands near the Fermi level, upwards in energy, but for those with next to no part. Two that a screw axis sticks together on a face of the zone count as one.", "bands": [{"percent_of_the_conductivity": 1.0, "part_of_the_mean_Hall_coefficient_1e-10_m3_C": 2.76}, {"percent_of_the_conductivity": 44.1, "part_of_the_mean_Hall_coefficient_1e-10_m3_C": 22.8}, {"percent_of_the_conductivity": 54.9, "part_of_the_mean_Hall_coefficient_1e-10_m3_C": -22.3}]}, "magnetoresistance": {"about": "The rise of the resistivity in a field, in % and to no finer than 0.001, for equal paths. It depends only on the field times the path. A mean is over fields and currents along x, y and z. These values have no lab check.", "transverse_mean": {"r²SCAN": {"100 T nm": 0.9, "1000 T nm": 44.0}, "PBEsol": {"100 T nm": 0.94, "1000 T nm": 45.0}, "LAK": {"100 T nm": 0.79, "1000 T nm": 44.0}, "HSE06": {"100 T nm": 0.76, "1000 T nm": 48.0}, "r²SCAN with spin–orbit coupling": {"100 T nm": 0.83, "1000 T nm": 43.0}}, "longitudinal_mean": {"r²SCAN": {"100 T nm": 0.38, "1000 T nm": 9.0}, "PBEsol": {"100 T nm": 0.42, "1000 T nm": 11.0}, "LAK": {"100 T nm": 0.32, "1000 T nm": 7.1}, "HSE06": {"100 T nm": 0.2, "1000 T nm": 4.3}, "r²SCAN with spin–orbit coupling": {"100 T nm": 0.39, "1000 T nm": 9.6}}, "in_r²SCAN_at_100_T_nm": {"field along x": {"current along x": 0.23, "current along y": 0.62, "current along z": 0.78}, "field along y": {"current along x": 0.66, "current along y": 0.15, "current along z": 1.1}, "field along z": {"current along x": 1.2, "current along y": 1.0, "current along z": 0.74}}}, "Fermi_surface": {"r²SCAN": {"rho_lambda_1e-16_ohm_m2": {"along a": 55.6, "along b": 71.0, "along c": 127.0, "mean": 75.1}, "mean_speed_1e5_m_s": 5.8, "ballistic_conductance_1e15_S_m2": {"(001)": 0.0614, "(100)": 0.111, "(010)": 0.0984, "(110)": 0.115, "(101)": 0.104, "(011)": 0.0778, "(111)": 0.105}}, "PBEsol": {"rho_lambda_1e-16_ohm_m2": {"along a": 51.5, "along b": 64.1, "along c": 116.0, "mean": 68.8}, "mean_speed_1e5_m_s": 5.46, "ballistic_conductance_1e15_S_m2": {"(001)": 0.0682, "(100)": 0.122, "(010)": 0.108, "(110)": 0.126, "(101)": 0.112, "(011)": 0.0865, "(111)": 0.114}}, "LAK": {"rho_lambda_1e-16_ohm_m2": {"along a": 59.7, "along b": 76.5, "along c": 140.0, "mean": 81.2}, "mean_speed_1e5_m_s": 5.83, "ballistic_conductance_1e15_S_m2": {"(001)": 0.0555, "(100)": 0.103, "(010)": 0.0915, "(110)": 0.107, "(101)": 0.0963, "(011)": 0.0712, "(111)": 0.0971}}, "HSE06": {"rho_lambda_1e-16_ohm_m2": {"along a": 67.4, "along b": 95.8, "along c": 166.0, "mean": 95.8}, "mean_speed_1e5_m_s": 6.57, "ballistic_conductance_1e15_S_m2": {"(001)": 0.0459, "(100)": 0.0903, "(010)": 0.075, "(110)": 0.091, "(101)": 0.0834, "(011)": 0.0589, "(111)": 0.0834}}, "r²SCAN with spin–orbit coupling": {"rho_lambda_1e-16_ohm_m2": {"along a": 56.3, "along b": 67.3, "along c": 129.0, "mean": 74.3}, "mean_speed_1e5_m_s": 5.67, "ballistic_conductance_1e15_S_m2": {"(001)": 0.0618, "(100)": 0.111, "(010)": 0.102, "(110)": 0.116, "(101)": 0.103, "(011)": 0.0795, "(111)": 0.105}}}, "at_0_K": {"Hall_coefficient_1e-10_m3_C": {"r²SCAN": {"equal_mean_free_paths": {"field along a": 7.25, "field along b": 12.5, "field along c": -23.7, "mean": -1.3}, "equal_relaxation_times": {"field along a": 69.5, "field along b": 29.8, "field along c": 27.5, "mean": 42.3}}, "PBEsol": {"equal_mean_free_paths": {"field along a": 5.2, "field along b": 24.0, "field along c": -21.4, "mean": 2.59}, "equal_relaxation_times": {"field along a": 60.1, "field along b": 31.1, "field along c": 26.1, "mean": 39.1}}, "LAK": {"equal_mean_free_paths": {"field along a": 14.9, "field along b": 6.61, "field along c": -24.5, "mean": -1.01}, "equal_relaxation_times": {"field along a": 78.7, "field along b": 32.9, "field along c": 31.1, "mean": 47.6}}, "HSE06": {"equal_mean_free_paths": {"field along a": 27.3, "field along b": 2.56, "field along c": -25.5, "mean": 1.43}, "equal_relaxation_times": {"field along a": 101.0, "field along b": 44.8, "field along c": 44.9, "mean": 63.4}}, "r²SCAN with spin–orbit coupling": {"equal_mean_free_paths": {"field along a": 2.64, "field along b": 17.3, "field along c": -28.9, "mean": -2.99}, "equal_relaxation_times": {"field along a": 66.1, "field along b": 30.6, "field along c": 25.8, "mean": 40.8}}}, "largest_change_of_a_component_with_finer_meshes_and_sheets_in_r²SCAN": {"equal_mean_free_paths": {"1e-10_m3_C": 0.28, "percent_of_the_largest_component": 1.2}, "equal_relaxation_times": {"1e-10_m3_C": 0.026, "percent_of_the_largest_component": 0.0}}}, "copper_calculated_likewise": {"Hall_coefficient_at_295_K_1e-10_m3_C": {"with_the_phonons'_scattering": {"r²SCAN": -0.399, "PBEsol": -0.389, "RPBE": -0.477}, "equal_mean_free_paths": {"r²SCAN": -0.357, "PBEsol": -0.358, "LAK": -0.35, "HSE06": -0.375}, "equal_relaxation_times": {"r²SCAN": -0.452, "PBEsol": -0.453, "LAK": -0.444, "HSE06": -0.472}}, "transverse_magnetoresistance_at_100_T_nm_percent": {"r²SCAN": 0.027, "PBEsol": 0.027, "LAK": 0.027, "HSE06": 0.028}}, "structure_in_r²SCAN": {"conventional_cell": {"lengths_A": [5.0721, 8.0559, 5.204], "angles_deg": [90.0, 90.0, 90.0]}, "primitive_vectors_A": [[2.5361, -4.028, 0.0], [2.5361, 4.028, 0.0], [0.0, 0.0, 5.204]], "fractional_sites": [["Ir", 0.75, 0.25, 0.3195], ["Ir", 0.25, 0.75, 0.6805], ["Cu", 0.25, 0.25, 0.0], ["Cu", 0.75, 0.75, 0.0], ["Al", 0.25, 0.25, 0.5], ["Al", 0.75, 0.75, 0.5], ["Al", 0.75, 0.25, 0.8279], ["Al", 0.25, 0.75, 0.1721]]}, "notes_on_the_results": {"doubts": ["For a field along at least one axis, the Hall coefficient's sign depends on the scattering.", "In r²SCAN its bands' parts of the mean Hall coefficient for equal paths nearly cancel, so unequal scattering could change even its sign.", "In r²SCAN its ρλ differs 2.3-fold between directions, so a polycrystal's Hall coefficient can lie far from this mean."]}, "run_times": ["r²SCAN relaxation of the crystal, with a search for lower electronic states, in our DFT code (8 atoms): 93 s on 32 vCPUs (AMD EPYC).", "r²SCAN Fermi sheets at 295 K, with their orbits in a magnetic field, in our DFT code (8 atoms): 117 s on 16 vCPUs (Intel Xeon).", "r²SCAN Fermi sheets at 0 K, with their orbits in a magnetic field, in our DFT code, 2 runs (8 atoms): 33 to 45 s each on 16 vCPUs (AMD EPYC, AMD EPYC 9755).", "PBEsol Fermi sheets at 295 K, with their orbits in a magnetic field, in our DFT code (8 atoms): 36 s on 16 vCPUs (Intel Xeon).", "PBEsol Fermi sheets at 0 K, with their orbits in a magnetic field, in our DFT code (8 atoms): 21 s on 16 vCPUs (AMD EPYC 9755).", "LAK Fermi sheets at 295 K, with their orbits in a magnetic field, in our DFT code (8 atoms): 55 s on 16 vCPUs (Intel Xeon).", "LAK Fermi sheets at 0 K, with their orbits in a magnetic field, in our DFT code (8 atoms): 92 s on 16 vCPUs (Intel Xeon).", "HSE06 Fermi sheets at 295 K, with their orbits in a magnetic field, in our DFT code (8 atoms): 72 s on 16 vCPUs (Intel Xeon).", "HSE06 Fermi sheets at 0 K, with their orbits in a magnetic field, in our DFT code (8 atoms): 124 s on 16 vCPUs (Intel Xeon).", "r²SCAN with spin–orbit coupling Fermi sheets at 295 K, with their orbits in a magnetic field, in our DFT code (8 atoms): 143 s on 16 vCPUs (AMD EPYC 9755).", "r²SCAN with spin–orbit coupling Fermi sheets at 0 K, with their orbits in a magnetic field, in our DFT code (8 atoms): 71 s on 16 vCPUs (AMD EPYC).", "r²SCAN phonons and their Hall coefficient, in our DFT code, in which at least one calculation stopped for want of memory: 5,968 s on 32 vCPUs (AMD EPYC)."]}